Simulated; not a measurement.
{"formula": "NaGaCl4", "space_group": "P2_12_12_1", "property": "phonon spectrum", "method": {"name": "harmonic phonons by finite displacements in r²SCAN+rVV10", "program": "The DFT code for the forces and phonopy 4.13 for the interpolation, with our own scripts for the force constants and sums", "known_error": "In our tests of r²SCAN on insulators without moments, the highest optical frequency at Γ, without any longitudinal shift, was typically 1.3% from the measured one (91 crystals) and the entropy at 298 K 1.2% (62), with nine in ten within about 6 and 4%, but one soft polar mode was 30% too low."}, "notes": ["The force constants are from frozen waves at 8 distinct wavevectors, on a superlattice that is at least 12 Å across.", "The LO–TO splitting is from Born charges and ε∞ found by perturbation theory with r²SCAN.", "The optical frequencies at Γ are without the shift of the longitudinal modes.", "The sums over the modes are given whether or not the crystal survives to each temperature, and leave out anharmonicity and thermal expansion.", "An instability between the calculated wavevectors could be missed, as could a weak one to a uniform strain.", "The Debye temperature is that of a Debye spectrum with the same mean frequency, and can lie far from the usual one, which rests on the sound waves.", "The dispersion's lines are in the reciprocal axes of the conventional cell, and run from Γ up to the wave that doubles the primitive cell. A point with * is interpolated, which is least sure for the lowest branches, and can make a real mode imaginary. At ζ = 0 the longitudinal modes have their shift for that direction.", "Wavevectors q are in the reciprocal axes of the conventional cell.", "The remaining notes are on the crystal's structure and ground state.", "The gap of a halide in r²SCAN+rVV10 is typically 25 to 35% too narrow, by our tests."], "structure": {"cell": {"a": 6.125, "b": 9.675, "c": 10.06}, "sites": [["Na", "4a", 0.0594, 0.0373, 0.3684], ["Ga", "4a", 0.0339, 0.7369, 0.7128], ["Cl", "4a", 0.1371, 0.5586, 0.5966], ["Cl", "4a", 0.1722, 0.7293, 0.913], ["Cl", "4a", 0.1751, 0.9246, 0.6245], ["Cl", "4a", 0.1769, 0.7568, 0.2844]], "relaxed_in": "r²SCAN+rVV10", "starting_structure": "a calculated one from the Materials Project"}, "values": {"has_imaginary_modes": false, "highest_frequency_cm-1": 399, "optical_frequencies_at_gamma_cm-1": [33, 45, 49, 52, 54, 59, 65, 65, 66, 67, 69, 74, 76, 77, 78, 82, 89, 89, 89, 92, 95, 98, 101, 106, 108, 108, 110, 112, 114, 122, 123, 124, 129, 130, 137, 138, 138, 150, 151, 151, 155, 158, 158, 159, 163, 164, 171, 176, 178, 183, 183, 191, 194, 336, 337, 338, 339, 355, 356, 360, 365, 367, 369, 369, 373, 377, 380, 385, 395], "highest_longitudinal_frequency_at_gamma_cm-1": 399, "frequencies_at_zone_boundary_cm-1": {"q = (0, 0, 1/2)": [24, 24, 30, 30, 45, 45, 56, 56, 59, 59, 64, 64, 72, 72, 74, 74, 77, 77, 84, 84, 87, 87, 95, 95, 99, 99, 101, 101, 113, 113, 117, 117, 124, 124, 126, 126, 132, 132, 143, 143, 150, 150, 154, 154, 157, 157, 165, 165, 167, 167, 178, 178, 183, 183, 195, 195, 336, 336, 339, 339, 356, 356, 367, 367, 370, 370, 372, 372, 380, 380, 395, 395], "q = (0, 1/2, 0)": [26, 26, 29, 29, 46, 46, 51, 51, 58, 58, 61, 61, 69, 69, 76, 76, 81, 81, 88, 88, 93, 93, 94, 94, 99, 99, 104, 104, 110, 110, 114, 114, 120, 120, 125, 125, 138, 138, 141, 141, 145, 145, 153, 153, 155, 155, 160, 160, 175, 175, 180, 180, 189, 189, 197, 197, 337, 337, 338, 338, 359, 359, 361, 361, 367, 367, 372, 372, 380, 380, 397, 397], "q = (1/2, 0, 1/2)": [36, 36, 40, 40, 53, 53, 56, 56, 62, 62, 69, 69, 69, 69, 73, 73, 74, 74, 77, 77, 78, 78, 86, 86, 103, 103, 104, 104, 113, 113, 116, 116, 124, 124, 125, 125, 127, 127, 148, 148, 150, 150, 154, 154, 157, 157, 163, 163, 167, 167, 179, 179, 194, 194, 197, 197, 338, 338, 340, 340, 358, 358, 364, 364, 373, 373, 378, 378, 381, 381, 391, 391], "q = (1/2, 0, 0)": [36, 36, 42, 42, 51, 51, 57, 57, 62, 62, 66, 66, 71, 71, 72, 72, 74, 74, 78, 78, 79, 79, 91, 91, 92, 92, 106, 106, 110, 110, 119, 119, 124, 124, 126, 126, 130, 130, 144, 144, 150, 150, 154, 154, 159, 159, 163, 163, 166, 166, 179, 179, 193, 193, 198, 198, 338, 338, 341, 341, 357, 357, 365, 365, 373, 373, 378, 378, 385, 385, 387, 387], "q = (0, 1/2, 1/2)": [37, 37, 37, 37, 41, 41, 46, 46, 57, 57, 60, 60, 76, 76, 78, 78, 79, 79, 82, 82, 88, 88, 98, 98, 101, 101, 104, 104, 112, 112, 113, 113, 117, 117, 123, 123, 139, 139, 142, 142, 147, 147, 150, 150, 158, 158, 160, 160, 177, 177, 178, 178, 187, 187, 196, 196, 337, 337, 338, 338, 358, 358, 364, 364, 368, 368, 370, 370, 381, 381, 396, 396], "q = (1/2, 1/2, 0)": [41, 41, 47, 47, 53, 53, 53, 53, 59, 59, 63, 63, 66, 66, 73, 73, 77, 77, 80, 80, 82, 82, 89, 89, 99, 99, 106, 106, 112, 112, 113, 113, 124, 124, 124, 124, 135, 135, 137, 137, 147, 147, 149, 149, 160, 160, 162, 162, 176, 176, 178, 178, 195, 195, 196, 196, 339, 339, 340, 340, 359, 359, 363, 363, 376, 376, 377, 377, 383, 383, 388, 388], "q = (1/2, 1/2, 1/2)": [46, 46, 46, 46, 52, 52, 52, 52, 61, 61, 61, 61, 67, 67, 67, 67, 79, 79, 79, 79, 88, 88, 88, 88, 105, 105, 105, 105, 111, 111, 111, 111, 123, 123, 123, 123, 139, 139, 139, 139, 146, 146, 146, 146, 161, 161, 161, 161, 176, 176, 176, 176, 196, 196, 196, 196, 339, 339, 339, 339, 361, 361, 361, 361, 376, 376, 376, 376, 386, 386, 386, 386]}, "dispersion_cm-1": {"(ζ, 0, 0)": {"ζ = 0": [0, 0, 0, 33, 45, 49, 52, 54, 60, 65, 65, 67, 67, 69, 74, 77, 77, 78, 82, 89, 89, 90, 93, 95, 98, 101, 105, 108, 109, 110, 114, 115, 122, 124, 129, 130, 130, 137, 138, 142, 151, 151, 155, 156, 158, 158, 159, 164, 164, 171, 176, 178, 183, 183, 191, 209, 336, 337, 339, 339, 355, 356, 360, 365, 367, 369, 373, 377, 380, 385, 395, 396], "ζ = 1/4*": [23, 25, 38, 45, 50, 50, 55, 56, 62, 63, 64, 64, 68, 68, 69, 71, 74, 78, 81, 82, 83, 86, 91, 92, 93, 97, 107, 107, 112, 115, 118, 120, 122, 123, 125, 129, 130, 132, 140, 146, 150, 150, 153, 156, 157, 158, 161, 164, 167, 170, 176, 179, 186, 190, 193, 205, 337, 338, 340, 340, 356, 357, 362, 365, 370, 371, 377, 379, 379, 384, 391, 393], "ζ = 1/2": [36, 36, 42, 42, 51, 51, 57, 57, 62, 62, 66, 66, 71, 71, 72, 72, 74, 74, 78, 78, 79, 79, 91, 91, 92, 92, 106, 106, 110, 110, 119, 119, 124, 124, 126, 126, 130, 130, 144, 144, 150, 150, 154, 154, 159, 159, 163, 163, 166, 166, 179, 179, 193, 193, 198, 198, 338, 338, 341, 341, 357, 357, 365, 365, 373, 373, 378, 378, 385, 385, 387, 387]}, "(0, ζ, 0)": {"ζ = 0": [0, 0, 0, 33, 45, 49, 52, 54, 59, 65, 65, 67, 67, 69, 76, 77, 78, 82, 85, 89, 89, 89, 92, 95, 98, 101, 105, 108, 108, 112, 112, 114, 122, 123, 124, 129, 130, 137, 137, 138, 150, 151, 153, 155, 158, 159, 163, 164, 167, 171, 176, 181, 183, 191, 194, 200, 336, 337, 338, 339, 356, 360, 361, 365, 367, 369, 370, 373, 377, 385, 395, 399], "ζ = 1/4*": [14, 15, 28, 32, 40, 48, 49, 56, 57, 62, 62, 68, 69, 71, 72, 77, 79, 85, 86, 89, 89, 89, 93, 97, 99, 101, 104, 107, 110, 111, 111, 115, 120, 122, 126, 126, 134, 136, 138, 142, 148, 150, 152, 153, 156, 158, 159, 164, 172, 174, 175, 183, 184, 191, 194, 199, 337, 337, 338, 339, 357, 359, 361, 364, 367, 368, 371, 373, 377, 383, 396, 398], "ζ = 1/2": [26, 26, 29, 29, 46, 46, 51, 51, 58, 58, 61, 61, 69, 69, 76, 76, 81, 81, 88, 88, 93, 93, 94, 94, 99, 99, 104, 104, 110, 110, 114, 114, 120, 120, 125, 125, 138, 138, 141, 141, 145, 145, 153, 153, 155, 155, 160, 160, 175, 175, 180, 180, 189, 189, 197, 197, 337, 337, 338, 338, 359, 359, 361, 361, 367, 367, 372, 372, 380, 380, 397, 397]}, "(0, 0, ζ)": {"ζ = 0": [0, 0, 0, 33, 45, 50, 52, 54, 59, 65, 65, 67, 69, 74, 75, 76, 77, 78, 82, 89, 89, 90, 92, 95, 99, 101, 108, 108, 109, 110, 112, 116, 122, 123, 125, 129, 130, 137, 137, 143, 150, 151, 151, 157, 158, 158, 163, 164, 170, 171, 176, 178, 183, 183, 194, 196, 336, 337, 338, 339, 355, 356, 365, 367, 369, 369, 373, 377, 378, 380, 394, 395], "ζ = 1/4*": [13, 15, 24, 32, 42, 49, 55, 56, 56, 64, 66, 67, 69, 72, 75, 75, 77, 77, 84, 87, 88, 88, 94, 95, 99, 100, 104, 104, 111, 113, 115, 116, 123, 124, 125, 128, 130, 134, 141, 143, 150, 151, 152, 156, 157, 158, 163, 164, 168, 169, 177, 178, 183, 183, 194, 196, 336, 337, 339, 339, 355, 356, 366, 367, 369, 369, 372, 375, 379, 380, 394, 395], "ζ = 1/2": [24, 24, 30, 30, 45, 45, 56, 56, 59, 59, 64, 64, 72, 72, 74, 74, 77, 77, 84, 84, 87, 87, 95, 95, 99, 99, 101, 101, 113, 113, 117, 117, 124, 124, 126, 126, 132, 132, 143, 143, 150, 150, 154, 154, 157, 157, 165, 165, 167, 167, 178, 178, 183, 183, 195, 195, 336, 336, 339, 339, 356, 356, 367, 367, 370, 370, 372, 372, 380, 380, 395, 395]}}, "density_of_states": {"bin_width_cm-1": 20, "percent_of_modes": [0, 4, 8, 14, 9, 10, 8, 11, 8, 5, 0, 0, 0, 0, 0, 0, 5, 4, 9, 5]}, "mean_frequency_cm-1": 167, "mean_frequency_by_element_cm-1": {"Na": 120, "Ga": 196, "Cl": 171}, "debye_temperature_of_the_mean_frequency_K": 320, "widest_gap_cm-1": 127, "branch_groups": [{"branches": 56, "range_cm-1": [0, 209], "kinetic_energy_percent": {"Cl": 65, "Na": 21, "Ga": 13}}, {"branches": 4, "range_cm-1": [336, 341], "kinetic_energy_percent": {"Cl": 98}}, {"branches": 12, "range_cm-1": [355, 399], "kinetic_energy_percent": {"Cl": 63, "Ga": 37}}], "zero_point_energy_meV_per_atom": 31.0, "vibrational_free_energy_meV_per_atom": {"50 K": 30, "100 K": 25, "200 K": 2, "298 K": -32, "600 K": -177, "1000 K": -428}, "vibrational_entropy_J_per_K_mol_atoms": {"50 K": 5.9, "100 K": 14.9, "200 K": 28.2, "298 K": 37.1, "600 K": 53.9, "1000 K": 66.4}, "isochoric_heat_capacity_J_per_K_mol_atoms": {"50 K": 9.6, "100 K": 16.3, "200 K": 21.5, "298 K": 23.2, "600 K": 24.5, "1000 K": 24.8}, "isochoric_specific_heat_at_298_K_J_per_g_K": 0.593, "mean_on_site_force_constant_N_per_m": {"Na": 22, "Ga": 240, "Cl": 89}, "rms_displacement_along_one_axis_at_298_K_Å": {"Na": 0.209, "Ga": 0.145, "Cl": 0.17}, "rms_displacement_along_one_axis_at_0_K_Å": {"Na": 0.087, "Ga": 0.05, "Cl": 0.067}, "rms_displacement_by_axis_at_298_K_Å": {"Na": {"a": 0.199, "b": 0.201, "c": 0.227}, "Ga": {"a": 0.136, "b": 0.149, "c": 0.149}, "Cl": {"a": 0.165, "b": 0.172, "c": 0.173}}}, "ground_state": {"method": "r²SCAN+rVV10", "program": "dft", "energy_above_hull_meV_per_atom": 0, "magnetic_order": "none"}, "notes_on_the_results": {"notes": ["The zone's boundary is listed only where a wave doubles the cell. The softest mode there has 59% of its kinetic energy on Cl, 29% on Ga and 12% on Na, and moves the atoms mostly along b."]}, "run_times": {"this_property": ["r²SCAN+rVV10 single point (24 atoms, 16 k-points): 26 s on 4 vCPUs (AMD EPYC).", "r²SCAN+rVV10 single point, 164 runs: from 8 s (24 atoms, 16 k-points) to 24 s (48 atoms, 8 k-points) on 16 vCPUs, summing to 41 min.", "r²SCAN DFPT permittivity and Born charges with their ground state (24 atoms, 16 k-points, further k-points of its own for the field's response): 18 s on 16 vCPUs (AMD EPYC).", "phonopy, phonon spectrum and thermal properties from given force constants (24 atoms): 5 s on 4 vCPUs (AMD EPYC).", "phonopy, phonon density of states from given force constants (24 atoms): 3 s on 4 vCPUs (AMD EPYC).", "phonopy, phonon dispersion from given force constants (24 atoms): 2 s on 4 vCPUs (AMD EPYC).", "Together these used 11 vCPU-hours."]}}